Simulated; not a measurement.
{"fragment": "CCC", "formula": "C3", "face": "tetragonal WSi₂(112)", "about": "Part of a survey of atoms and small clusters of C, B, Si and P, some with N or O, which a precursor or co-reactant might leave in the thermal atomic layer deposition of WSi2 on itself. The slab was cut from the crystal at rev-vdW-DF2's lattice (a = 3.226, c = 7.858 Å), and is 8.4 Å thick, with its lowest 57% of atoms held and Si outermost. In rev-vdW-DF2 it had the lowest surface energy of 19 endings of 9 low-index faces that aren't polar, each in its smallest cell, at chemical potentials midway between those of the film's equilibria with its two neighbouring solids. In rev-vdW-DF2's tests of this slab with Cl, CO and an adatom, a finer k-mesh than the energies' moved an energy of adsorption by up to 0.005 eV (0.3%), a wider cell (where the site was the same) by 0.04 eV (2.4%), and more held layers by 0.09 eV (5.5%), where the percentages are of those energies' mean size. Its outer atoms shift off their symmetric places, in patterns that lie within 0.02 eV a cell of one another. The film is taken to be this form of the crystal, though it may grow in another, or be amorphous.", "method": "Plane-wave PAW DFT. rev-vdW-DF2 made the structures and vibrations, from starts that learned potentials proposed, and r²SCAN+rVV10, optB88-vdW and RPBE are single points on those structures. optB88-vdW is close kin to rev-vdW-DF2, so their agreement shows little, and RPBE has no dispersion, so it binds large fragments too weakly. A star marks what is adsorbed. Each fragment is alone in its cell on a clean face, where a film that grows is crowded and rough. Energies are electronic, with no zero-point energy unless they say so. The slab is W24Si60, with its lowest 48 atoms held, in a cell of 1.24 nm² by 22.5 Å, with a dipole correction. Its k-mesh is 2×2 shifted for structures and 3×3 for energies, which are extrapolated from a Gaussian smearing of 0.2 eV. Each energy had a search for lower electronic states. rev-vdW-DF2's also tested for a magnet, and the other methods have spin only where it found one. Free molecules and solids were relaxed in rev-vdW-DF2 too, in cells and meshes of their own, and each method has one cutoff for them and the slab. Atoms count as bonded within 1.22 times the sum of their covalent radii plus 0.1 Å, and hollows of different stacking aren't told apart. Wavenumbers are with the slab held still, so by the reduced mass the stretch of a bond to one of its atoms is too low, by up to about half where that atom is much the lighter.", "search": "The learned potential PET-MAD relaxed 112 starts, which were made by docking it at random sites. It then tried 64 changes to the lowest. Another learned potential relaxed 144 more starts. DFT relaxed 2 of the proposed structures.", "known_errors": ["Against 9 binding energies of H, O and small molecules on Ru, Rh and Ir, derived from measurements, the mean absolute error was 0.33 eV (29% of the mean size) in rev-vdW-DF2, 0.49 (43%) in r²SCAN+rVV10, 0.33 (29%) in optB88-vdW and 0.29 (25%) in RPBE. In rev-vdW-DF2, all of them were too strong. RPBE's error is mostly that of NH₃ and two alkanes, which it binds too weakly or not at all. In rev-vdW-DF2, 7 differences between them of over 0.2 eV (0.61 on average) were 25% off, and 100% had the right sign. So rev-vdW-DF2 missed our pass mark (0.2 eV and 25%, with differences under 50% off and 85% right in sign). Trends between faces are barely tested. No measured case had a halogen, a precursor or a large ligand, or was on Mo or a compound.", "No measured case had B, Si, P, a bare cluster or a C–C scission, and the error in an energy of formation grows with each atom.", "A random 75 early fragments were searched again, about three times as hard and from another seed. In rev-vdW-DF2 that found a state over 0.1 eV lower (3% of a mean formation energy) in 6 of them, by at most 0.8 eV. The larger ones among them had had about 50 to 65 starts on PET-MAD, where later ones have 112."], "first_starts_that_became_something_else_on_PET-MAD": {"cyclo[CCC]*": 1}, "formation_energy_eV": {"reaction": "3 CH4(g) → CCC* + 6 H2(g)", "rev-vdW-DF2": 5.26, "r²SCAN+rVV10": 5.66, "optB88-vdW": 5.19, "RPBE": 6.13, "range": "0.94 eV, 17% of their mean size (0.47 eV without RPBE)", "signs": "agree"}, "formation_energy_per_atom_eV": {"rev-vdW-DF2": 1.75, "r²SCAN+rVV10": 1.89, "optB88-vdW": 1.73, "RPBE": 2.04}, "in_rev-vdW-DF2": {"bonded": "C to 2 Si and 1 W; C to 1 W; C to 1 Si and 1 W", "bonds_to_the_slab_Å": {"C1–Si(s)": [1.88, 1.9], "C1–W(s)": [2.36], "C2–W(s)": [2.33], "C3–Si(s)": [1.78], "C3–W(s)": [2.54]}, "own_bonds_Å": {"C1–C2": 1.36, "C2–C3": 1.27}, "bader_charge_e": -2.46, "bader_charges_e": {"C1": -1.33, "C2": -0.39, "C3": -0.74}, "work_function_eV": {"clean": 4.63, "with_it": 4.57}, "d_band_centre_of_the_bonded_atoms_when_clean_eV": -0.31, "largest_move_of_a_slab_atom_Å": 0.67, "wavenumbers_cm-1": "200 298 375 417 507 549 673 1213 1891", "poses_and_their_eV_above_it_on_the_structures_mesh": [["C to 2 Si and 1 W; C to 1 W; C to 1 Si and 1 W", 0.0], ["C to 2 Si and 1 W (×2); C to 1 Si and 1 W", 0.58]], "structure_Å": "C1 0.00 0.00 0.61; C2 -1.15 -0.54 1.12; C3 -2.34 -0.96 1.14; W(s) -1.56 -0.17 -1.14; Si(s) 1.11 -1.07 -0.46; Si(s) -0.02 1.84 0.14; Si(s) -3.55 -1.57 -0.02"}, "doubts": ["Some of these results are doubtful; see the notes after them."], "notes_on_the_results": {"doubts": ["It moves distant atoms of the slab by up to 0.5 Å, so its energy may include a change of the face itself."]}, "run_times": ["a search for a fragment's poses with the learned potential PET-MAD (87 atoms): 456 s on 16 vCPUs (AMD EPYC).", "relaxations with a learned potential, and not DFT (87 atoms): 22 s on one shared H100.", "rev-vdW-DF2 relaxation of a slab, 3 runs (84 to 87 atoms): 26 to 219 s each on 16 vCPUs (AMD EPYC, Intel Xeon).", "rev-vdW-DF2 single point on a slab, with a search for lower electronic states, 3 runs (84 to 87 atoms): 18 to 566 s each on 16 vCPUs (AMD EPYC, Intel Xeon).", "r²SCAN+rVV10 single point on a slab, with a search for lower electronic states, 2 runs (84 to 87 atoms): 68 to 162 s each on 16 vCPUs (AMD EPYC, Intel Xeon).", "optB88-vdW single point on a slab, with a search for lower electronic states, 2 runs (84 to 87 atoms): 23 to 42 s each on 16 vCPUs (AMD EPYC, Intel Xeon).", "RPBE single point on a slab, with a search for lower electronic states, 2 runs (84 to 87 atoms): 18 to 41 s each on 16 vCPUs (AMD EPYC, Intel Xeon).", "rev-vdW-DF2 force constants of an adsorbate by finite differences in the DFT code (87 atoms): 199 s on 16 vCPUs (AMD EPYC)."]}